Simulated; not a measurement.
{"formula": "Bi2Mg4O9", "space_group": "P-3c1", "property": "point defect", "of": {"defect": "interstitial H"}, "method": {"name": "HSE06 supercell at one k-point, with the atoms held where r²SCAN left them after a search in PBEsol, and corrected for its size", "program": "VASP 6.6.1, with our DFT code for the band gap and the permittivities, and pydefect 0.10.1 for the correction", "known_error": "Hydrogen's levels were 0.09 eV from measured ones on average in eight semiconductors."}, "notes": ["Charges from +1 to −1 were calculated, in a supercell of 120 atoms whose images lie 10.6 Å apart. There, at one mean-value k-point, away from Γ, VASP relaxed twelve defect structures with PBEsol, and then, with r²SCAN, the best at each charge that the defect held. A relaxation stops, often at its first step in the second functional, once it is predicted to gain under 4 meV more in the first or 8 meV in the second, and that gain is counted. One that runs out of steps may have up to 50 meV left. The size correction (after Kumagai and Oba) uses a static permittivity of 9.8 to 13.7 by axis.", "Only its likeliest places were calculated, so a lower one may have been missed. Only the nearest neighbours are listed, so longer bonds may be left out.", "In such a compound of Bi, HSE06's gap may be too wide as well as too narrow, and the levels' depths err with it.", "The remaining notes are on the crystal's structure and ground state.", "The gap in r²SCAN is typically 20 to 30% too narrow, by our tests."], "caution": "Some of these results are doubtful; see the notes after them.", "structure": {"cell": {"a": 5.287, "c": 14.23}, "sites": [["Bi", "4c", 0, 0, 0.1406], ["Mg", "4d", "1/3", "2/3", 0.0166], ["Mg", "4d", "1/3", "2/3", 0.3124], ["O", "6f", 0.2966, 0, 0.25], ["O", "12g", 0.0298, 0.3704, 0.9163]], "relaxed_in": "r²SCAN", "starting_structure": "a calculated one from the Alexandria database"}, "values": {"host_band_gap_eV": 2.85, "stable_charges": [1, 0], "transition_levels": [{"charges": "+1/0", "above_valence_band_eV": null, "below_conduction_band_eV": null}]}, "ground_state": {"method": "r²SCAN", "program": "our DFT code", "energy_above_hull_meV_per_atom": 0, "magnetic_order": "none"}, "notes_on_the_results": {"notes": ["VASP then ran HSE06 on three of the defect's structures and on the perfect cell, with the atoms held. Those are the states that were stable in r²SCAN or might become so, and the hybrid hasn't tested any other charge. The valence-band top is the perfect cell's highest level, moved by r²SCAN's step from its k-point to the true top, and the gap of 2.8 eV is HSE06's by our DFT code. These values leave out spin–orbit coupling, which widens the ground state's gap by 0.04 eV.", "A carrier that is widely spread in r²SCAN isn't shown to be localised in the hybrid. In so small a cell its exchange with itself and the size correction then make its level too deep, so that isn't settled.", "As the Fermi level rises through the gap, the defect's charge goes from +1 to 0. (+1/0) isn't settled, and came out 2.51 eV above the valence-band top and 0.34 eV below the conduction-band bottom. No negative state was found to be stable in the gap (though the crossing (0/−1) lies only 0.13 eV inside the conduction band).", "Counting from the valence-band top, the study from r²SCAN's energies, in the same gap, has (+1/0) not settled.", "At a charge of +1, it has 1 O at 0.99 Å. At a charge of 0, with one unpaired electron and 66% of the atoms' spin on two O and one Bi, it has 1 O at 0.97 Å.", "At a charge of 0 the structure wasn't relaxed in the hybrid, and may spread the electron too far in so polar a crystal, so its level may be deeper."]}, "run_times": {"this_property": ["Our DFT code, HSE06 single point with band energies (30 atoms, 36 k-points, bands at 1 k-point): 78 s on 16 vCPUs (AMD EPYC).", "Our DFT code, r²SCAN single point with band energies (30 atoms, 72 k-points, bands at 4 k-points): 20 s on 4 vCPUs (AMD EPYC).", "Our DFT code, r²SCAN DFPT Γ-point phonons, permittivity and Born charges with their ground state (30 atoms, 50 k-points, further k-points of its own for the field's response): 2.0 min on 16 vCPUs (AMD EPYC).", "pydefect, finite-size charge corrections, 19 runs: 2 to 4 s each on 4 vCPUs, summing to 48 s.", "Its runs, timed or not, include those on the perfect crystal, and the semilocal search for the defect's structures."]}}